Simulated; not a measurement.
{"formula": "Sc6P3SeS2", "space_group": "C2/m", "property": "orbital make-up of the electronic states", "method": {"name": "r²SCAN, with Löwdin's projections of the states", "program": "our DFT code", "known_error": "In our tests on 61 crystals, our DFT code and VASP agreed within 0.05 eV on a centre and 1 point on a share nine times in ten, but another choice of orbitals often changes a share by 10 to 60% of itself, and typically moves a centre by 0.1 eV, or by 0.3 for an early metal's d and 0.7 for a metal's p."}, "notes": ["Our DFT code projects the states on free atoms' orbitals, made orthogonal by Löwdin's method, and our own script averages over energy, so counts and shares are approximate.", "A shell's centre is the mean energy of the middle 80% of its filled states, over all its element's atoms, and its marks are the means around their 10% and 90% points. Its count includes its share of the bonds, so a formally empty shell has one too.", "Energies are from the Fermi level, and states are counted down to −17 eV. A shell may have gaps between its marks, so its centre is a mean and needn't be a level. Weight in a distant band can pull a mark far out, and the centre too.", "Densities of states are of both spins, and are converged to about 5%, except beside narrow peaks and in dips. Those at the Fermi level are averaged over about 0.1 eV, so beside a steep edge they take in its tail.", "The rest of the states lies in shells that aren't named, such as most elements' outer s, or in no orbital, as between the atoms. Most metals' empty p shells aren't projected on, so their neighbours' counts and shares take in part of that weight.", "The d shell of Sc is wide enough to take in part of the neighbours' states, so its weight in the filled states and at the Fermi level can be too high.", "These states are calculated without spin–orbit coupling, which would split Se 4p."], "structure": {"cell": {"a": 16.409, "b": 3.743, "c": 7.543, "beta": 103.8}, "sites": [["Sc", "4i", 0.1646, 0, 0.089], ["Sc", "4i", 0.1726, 0, 0.5788], ["Sc", "4i", 0.4981, 0, 0.7649], ["P", "2a", 0, 0, 0], ["P", "4i", 0.3343, 0, 0.6676], ["Se", "2c", 0, 0, 0.5], ["S", "4i", 0.3327, 0, 0.1663]], "relaxed_in": "r²SCAN", "starting_structure": "a calculated one from the Alexandria database"}, "values": {"filled_shells": {"Sc 3d": {"electrons_per_atom": 1.9, "centre_eV": -3.46, "lower_mark_eV": null, "upper_mark_eV": -0.4}, "P 3p": {"electrons_per_atom": 4.1, "centre_eV": -3.57, "lower_mark_eV": -5.4, "upper_mark_eV": -2.6}, "Se 4p": {"electrons_per_atom": 4.8, "centre_eV": -4.81, "lower_mark_eV": -6.2, "upper_mark_eV": -3.2}, "S 3p": {"electrons_per_atom": 4.8, "centre_eV": -5.11, "lower_mark_eV": -6.3, "upper_mark_eV": -3.7}}, "states_at_the_fermi_level_per_eV_per_atom": 0.37, "mean_states_per_eV_per_atom_in_ranges_from_the_fermi_level": {"−1.5 to 0 eV": 0.17, "−0.3 to 0 eV": 0.33, "0 to 0.3 eV": 0.41, "0 to 1.5 eV": 0.71}, "shares_at_the_fermi_level_percent": {"Sc 3d": 85, "P 3p": 4, "S 3p": 3, "Se 4p": 2, "the rest": 7}, "states_at_the_fermi_level_per_eV_per_atom_of_its_element": {"Sc 3d": 0.62, "P 3p": 0.058, "Se 4p": 0.073, "S 3p": 0.063}}, "ground_state": {"method": "r²SCAN", "program": "our DFT code", "energy_above_hull_meV_per_atom": 9, "magnetic_order": "none"}, "notes_on_the_results": {"notes": ["Part of Sc 3d lies far down, among the s bands, which pull its lower mark down to −8.7 eV, so that isn't given as a value.", "Within 1.5 eV of the Fermi level the density of states, per eV and atom and averaged over about 0.1 eV, is highest (1.33) at the upper end of that range. Within 1.5 eV of the Fermi level it is lowest (0.018) at the lower end of that range."]}, "run_times": {"this_property": ["Our DFT code, r²SCAN single point with density of states (12 atoms, 500 k-points, 2,916-point k-mesh for the density of states): 1.7 min on 16 vCPUs (AMD EPYC)."]}}